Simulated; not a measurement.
{"material": "amorphous Al₇₄La₁₇Si₉ oxide", "family": "amorphous high-κ oxides", "design": {"base": "Al", "second": "La", "second_percent": 17, "third": "Si", "third_percent": 9, "fourth": null, "fourth_percent": 0, "nitrogen": 0}, "nominal_atomic_percent": {"Al": 29.08, "La": 6.68, "O": 60.71, "Si": 3.54}, "method": "One cell of this glass, which learned potentials quenched from the melt and DFT then relaxed. One cell's values scatter about the glass's. Springs kept the hot anions from pairing. So fast a quench leaves more disorder than a real glass has, and the composition may really crystallise or unmix. VASP then calculated the cells in r²SCAN+rVV10 at one k-point, without spin. A cell counts as relaxed if no force is over 0.15 eV/Å. A learned potential proposes how the ions follow a strain or a field, and directions in which it slides are pinned. That can leave one cell's modulus a fifth too high. The moduli are Voigt's averages, an upper bound. Neighbours are counted within 1.32 times the cation's usual distance to its three nearest anions, and their means are over the cations. The mean bond length averages each kind of bond's median. The formation energy is from the elements' crystals and molecules, whose runs had their own cutoff and k-meshes, with no correction. The electrons' responses are plain r²SCAN's. The spectrum is of independent electrons on a finer mesh, with the empty bands raised by HSE06's shift. Tauc's line is fitted where α is 30,000 to 200,000 per cm, and no gap is given where it ends well below the cells' lowest transitions. The index is at 633 nm, from ε∞ in a finite field, with that spectrum's dispersion.", "check_against_measurements": {"summary": "Against measurements on dense films and bulk glasses of oxides and oxynitrides, this method's mean error, and its root-mean-square error in a change, were: density 1% low and 5% (45 cases); Young's modulus 18% low and 21% (29 cases); index 1% high and 3% (34 cases); dielectric constant κ 3% low and 37% (76 cases); Tauc gap 13% low and 23% (31 cases, and 1 with no value). Over amorphous materials of all sorts, they were 1% high and 2% for 50 bond lengths, and 1% high and 13% for 53 coordination numbers. No formation energy or thermal conductivity was compared.", "properties": {"density": {"bar": "met", "least_change_taken_as_resolved": "12%"}, "Young's modulus": {"bar": "missed, with an error in a change of 21% (23% among films), against a bar of 11% and 64% for predicting no change", "least_change_taken_as_resolved": "26%"}, "refractive index": {"bar": "missed, with an error in a change of 4.1% among films, against a bar of 3.5% and 19% for predicting no change", "least_change_taken_as_resolved": "7%"}, "dielectric constant κ": {"bar": "missed, with an error in a change of 37% (45% among films), against a bar of 15% and 90% for predicting no change", "least_change_taken_as_resolved": "57%"}, "Tauc gap": {"bar": "missed, with an error in a change of 23%, against a bar of 9% and 39% for predicting no change", "least_change_taken_as_resolved": "26%"}, "mean bond length": {"bar": "missed, with an error in a change of 2.7% among films, against a bar of 2% and 22% for predicting no change", "least_change_taken_as_resolved": "4%"}, "mean coordination number": {"bar": "missed, with an error in a change of 13% (15% among films), against a bar of 10% and 69% for predicting no change", "least_change_taken_as_resolved": "17%"}}}, "atoms_in_the_cell": {"Al": 28, "La": 6, "O": 59, "Si": 4}, "density_g_per_cm3": 3.913, "youngs_modulus_gpa": 141.819, "mean_coordination": 5.105, "mean_bond_length_angstrom": 1.971, "formation_energy_ev_per_atom": -3.306, "static_dielectric_constant": 10.864, "refractive_index": 1.75, "tauc_gap_ev": 6.367, "bulk_modulus_gpa": 107.961, "shear_modulus_gpa": 55.352, "electronic_dielectric_constant": 3.015, "hse06_gap_between_levels_at_gamma_ev": 5.751, "failures": [], "structure_from_the_learned_potential": {"cubic_cell_side_angstrom": 10.408, "positions_angstrom": {"Al": [[5.308, 1.551, 1.063], [5.038, 2.239, 6.027], [6.226, 6.946, 0.488], [0.611, 7.131, 1.807], [8.85, 3.401, 8.758], [0.312, 0.358, 1.471], [7.66, 1.262, 7.243], [7.769, 6.458, 2.589], [7.396, 3.648, 1.205], [4.806, 4.087, 1.756], [2.197, 7.004, 8.023], [7.214, 9.284, 1.601], [9.156, 8.72, 9.675], [8.027, 0.994, 10.034], [8.452, 8.644, 6.253], [1.025, 4.023, 8.42], [1.52, 9.868, 9.209], [3.569, 6.756, 0.019], [10.372, 3.6, 1.269], [0.744, 6.971, 5.015], [0.05, 3.686, 5.764], [10.286, 0.48, 7.362], [7.689, 4.061, 6.254], [2.83, 2.178, 7.697], [9.569, 8.817, 3.384], [2.552, 1.903, 0.316], [10.228, 5.78, 10.001], [3.637, 1.628, 3.192]], "La": [[3.228, 8.846, 2.374], [2.84, 9.61, 6.081], [7.791, 1.656, 3.747], [5.2, 4.456, 8.777], [2.874, 4.566, 5.119], [5.121, 9.632, 8.963]], "O": [[8.881, 3.315, 2.146], [4.121, 1.065, 10.188], [0.571, 5.266, 5.21], [4.13, 3.425, 7.065], [6.221, 2.901, 2.431], [8.104, 9.712, 3.038], [7.3, 3.111, 7.706], [2.233, 7.281, 0.946], [2.581, 8.658, 8.58], [8.026, 2.736, 10.217], [4.382, 8.688, 4.465], [4.665, 4.913, 3.356], [5.08, 6.325, 5.396], [7.295, 5.602, 3.996], [1.634, 3.313, 6.858], [0.951, 2.135, 1.256], [9.819, 4.06, 7.399], [6.526, 7.698, 2.163], [0.722, 0.586, 5.723], [9.832, 8.236, 5.12], [1.815, 0.074, 0.41], [10.131, 0.839, 3.237], [10.351, 9.46, 8.517], [6.102, 3.865, 5.375], [10.329, 3.808, 9.839], [2.279, 0.564, 3.66], [4.808, 8.495, 6.944], [4.042, 0.977, 7.043], [5.589, 3.247, 0.27], [8.824, 3.131, 5.275], [8.451, 7.869, 7.939], [4.687, 0.491, 2.425], [10.128, 7.49, 0.059], [9.338, 7.177, 2.702], [1.628, 0.806, 8.049], [2.459, 3.045, 9.277], [0.361, 5.342, 1.292], [0.51, 9.097, 2.233], [8.724, 10.36, 6.495], [7.271, 5.46, 1.186], [3.956, 2.439, 4.65], [9.263, 1.635, 8.259], [1.593, 7.181, 3.494], [7.437, 5.677, 6.876], [6.771, 0.501, 0.896], [7.05, 0.418, 8.669], [4.726, 8.09, 0.305], [8.633, 5.454, 9.203], [1.036, 5.818, 8.664], [4.663, 5.568, 0.721], [1.956, 7.285, 6.306], [7.521, 8.463, 0.03], [6.349, 6.578, 9.092], [3.499, 2.766, 1.788], [6.967, 8.267, 5.449], [3.556, 6.178, 8.759], [9.333, 10.395, 0.322], [1.043, 2.864, 4.4], [6.531, 1.328, 5.857]], "Si": [[0.899, 1.267, 4.261], [5.837, 5.197, 4.458], [7.739, 6.42, 8.253], [5.398, 7.966, 5.531]]}}, "structure_relaxed_by_dft": {"cubic_cell_side_angstrom": 10.392, "positions_angstrom": {"Al": [[5.305, 1.545, 1.049], [5.031, 2.26, 6.009], [6.216, 6.927, 0.497], [0.61, 7.123, 1.808], [8.833, 3.404, 8.749], [0.316, 0.358, 1.467], [7.646, 1.263, 7.222], [7.765, 6.447, 2.595], [7.39, 3.641, 1.21], [4.802, 4.08, 1.75], [2.194, 6.988, 8.01], [7.179, 9.271, 1.606], [9.143, 8.711, 9.669], [8.031, 0.998, 10.006], [8.447, 8.635, 6.242], [1.019, 4.016, 8.406], [1.519, 9.849, 9.196], [3.565, 6.74, 0.02], [10.357, 3.592, 1.279], [0.739, 6.96, 5.002], [0.05, 3.672, 5.752], [10.272, 0.483, 7.354], [7.69, 4.056, 6.245], [2.823, 2.183, 7.682], [9.56, 8.828, 3.377], [2.547, 1.899, 0.311], [10.21, 5.77, 9.993], [3.629, 1.626, 3.186]], "La": [[3.222, 8.822, 2.368], [2.835, 9.598, 6.085], [7.758, 1.639, 3.738], [5.202, 4.446, 8.763], [2.851, 4.576, 5.077], [5.127, 9.604, 8.951]], "O": [[8.867, 3.298, 2.152], [4.115, 1.062, 10.165], [0.554, 5.256, 5.194], [4.114, 3.441, 7.049], [6.206, 2.903, 2.432], [8.082, 9.701, 3.033], [7.284, 3.103, 7.693], [2.225, 7.26, 0.937], [2.582, 8.646, 8.556], [8.012, 2.738, 10.203], [4.372, 8.674, 4.459], [4.661, 4.906, 3.346], [5.073, 6.309, 5.389], [7.298, 5.577, 3.996], [1.623, 3.305, 6.842], [0.955, 2.13, 1.264], [9.794, 4.055, 7.384], [6.513, 7.677, 2.172], [0.724, 0.585, 5.719], [9.826, 8.232, 5.113], [1.817, 0.077, 0.407], [10.106, 0.822, 3.235], [10.335, 9.444, 8.499], [6.094, 3.85, 5.375], [10.313, 3.804, 9.832], [2.278, 0.555, 3.651], [4.797, 8.472, 6.941], [4.033, 0.99, 7.023], [5.583, 3.238, 0.271], [8.815, 3.096, 5.276], [8.431, 7.869, 7.927], [4.685, 0.495, 2.415], [10.111, 7.477, 0.066], [9.326, 7.181, 2.704], [1.628, 0.808, 8.042], [2.447, 3.045, 9.263], [0.358, 5.332, 1.304], [0.521, 9.085, 2.227], [8.714, 10.356, 6.474], [7.27, 5.452, 1.19], [3.948, 2.454, 4.632], [9.244, 1.631, 8.26], [1.599, 7.156, 3.489], [7.425, 5.668, 6.862], [6.772, 0.507, 0.89], [7.042, 0.416, 8.651], [4.715, 8.081, 0.321], [8.616, 5.444, 9.191], [1.028, 5.811, 8.65], [4.67, 5.565, 0.725], [1.955, 7.257, 6.292], [7.508, 8.454, 0.039], [6.333, 6.583, 9.082], [3.488, 2.764, 1.782], [6.963, 8.25, 5.439], [3.552, 6.164, 8.747], [9.33, 10.382, 0.317], [1.043, 2.857, 4.382], [6.513, 1.327, 5.844]], "Si": [[0.897, 1.257, 4.251], [5.833, 5.182, 4.454], [7.723, 6.417, 8.24], [5.39, 7.951, 5.525]]}}, "run_times": ["melt and quench on the learned potential PET-MAD-S 1.6 (with VASP's single points, to correct its pressure), 6 runs (97 to 99 atoms): 4,643 to 8,400 s each on 4 vCPUs (AMD EPYC, Intel Xeon).", "r²SCAN+rVV10 relaxation in VASP, 6 runs (97 to 99 atoms): 229 to 1,163 s each on 16 vCPUs (AMD EPYC, Intel Xeon).", "r²SCAN response to a field in VASP, 4 runs (97 to 99 atoms): 953 to 1,841 s each on 16 vCPUs (AMD EPYC, Intel Xeon).", "r²SCAN+rVV10 force constants in VASP, 4 runs (97 to 99 atoms): 716 to 1,268 s each on 16 vCPUs (AMD EPYC).", "r²SCAN+rVV10 elastic constants in VASP, 6 runs (97 to 99 atoms): 774 to 1,367 s each on 16 vCPUs (AMD EPYC, Intel Xeon).", "HSE06 levels in VASP, 4 runs (97 to 99 atoms): 161 to 210 s each on 16 vCPUs (AMD EPYC, Intel Xeon).", "r²SCAN optical spectrum in VASP, 4 runs (97 to 99 atoms): 726 to 1,542 s each on 16 vCPUs (AMD EPYC)."]}